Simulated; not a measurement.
{"formula": "CaNb2O6", "space_group": "Pbcn", "property": "the gap and the moments in a hybrid functional", "method": {"name": "a hybrid functional, starting from the crystal as relaxed in r²SCAN", "program": "dft", "settings": {"hybrid": "r2SCANh"}, "run_in": "r²SCANh", "as_run": ["The DFT code calculated the crystal as relaxed in r²SCAN, with no atom moved, in r²SCANh, which has 10% exact exchange at every range, with the rest of exchange and correlation from r²SCAN."], "in_general": "Bands and any moments are made self-consistent in the hybrid from the ground state's magnetic order, with atoms held and without spin–orbit coupling. The less a crystal screens, the more exact exchange it needs. In our tests against 125 nonmagnetic solids' measured gaps, HSE06 was mostly nearer where PBE0 gave under 5 eV, which averaged 0.5 too wide. PBE0 was nearer above. Beyond 6.5 eV both fell short. The DFT code gives the levels and the moments, and our own scripts find the band edges among them."}, "notes": ["The DFT code calculated the crystal as relaxed in r²SCAN, with no atom moved, in r²SCANh, which has 10% exact exchange at every range, with the rest of exchange and correlation from r²SCAN."], "structure": {"cell": {"a": 15.001, "b": 5.784, "c": 5.218}, "sites": [["Ca", "4c", 0, 0.2221, 0.25], ["Nb", "8d", 0.1651, 0.3138, 0.7009], ["O", "8d", 0.0884, 0.0986, 0.5954], ["O", "8d", 0.0997, 0.4304, 0.9916], ["O", "8d", 0.243, 0.3599, 0.3766]], "relaxed_in": "r²SCAN", "starting_structure": "a measured one from the Crystallography Open Database"}, "values": {"band_gap_by_r²SCANh_in_eV": 5.09}, "notes_on_the_results": {"notes": ["Band gap (r²SCANh): 5.09 eV, indirect, from a point near k = (0, 0, 0.32) to Γ. The least direct gap is 5.18 eV, at Γ. r²SCAN's own gap is 4.22 eV, and its least direct gap is 4.31 eV. Here k is in the reciprocal axes of the conventional cell."]}, "run_times": {"this_calculation": ["r²SCANh single point with band energies (36 atoms, 12 k-points, bands at 7 k-points): 2.9 min on 16 vCPUs (Intel Xeon)."]}}